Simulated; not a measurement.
{"formula": "Ba2BN2Cl", "space_group": "I4_132", "property": "elastic stiffness", "method": {"name": "r²SCAN, from the stresses under strains of about 1% with the atoms relaxed, at 0 K", "program": "dft", "known_error": "In our tests of r²SCAN on semiconductors and insulators without moments, the bulk modulus was typically 6% from the measured one (167 crystals), and the shear modulus 4%, mostly too high (57)."}, "notes": ["The constants are the independent ones, in Voigt's notation.", "The first three moduli are a polycrystal's, as Hill's means of Reuss's and Voigt's bounds, and they give the sound speeds and the Debye temperature. The hydrostatic bulk modulus is a single crystal's, in the limit of zero pressure. The minimum conductivity is Cahill's estimate of what vibrations alone would carry in the same solid fully disordered, at high temperature, and isn't the crystal's.", "An elastically stable crystal can still have unstable vibrations.", "The remaining notes are on the crystal's structure and ground state.", "A real form can lie above another if it is made at high pressure or temperature. DFT can also misrank two forms, as r²SCAN puts rutile above anatase, and hcp Co above bcc.", "The gap in r²SCAN is typically 20 to 30% too narrow, by our tests."], "values": {"bulk_modulus_GPa": 50.3, "shear_modulus_GPa": 15.0, "young_modulus_GPa": 41.0, "poisson_ratio": 0.36, "elastically_stable": true, "elastic_constants_GPa": {"C11": 76.9, "C12": 37.0, "C44": 12.4}, "density_g_per_cm3": 4.34, "hydrostatic_bulk_modulus_GPa": 50.3, "bulk_modulus_bounds_GPa": [50.3, 50.3], "shear_modulus_bounds_GPa": [14.6, 15.4], "universal_anisotropy_index": 0.28, "bulk_over_shear_modulus": 3.35, "young_moduli_along_x_y_z_GPa": [52.9, 52.9, 52.9], "linear_compressibilities_along_x_y_z_per_TPa": [6.63, 6.63, 6.63], "longitudinal_sound_speed_km_per_s": 4.03, "transverse_sound_speed_km_per_s": 1.86, "mean_sound_speed_km_per_s": 2.1, "debye_temperature_K": 222, "minimum_lattice_thermal_conductivity_W_per_m_K": 0.54}, "measured": ["Measured on Ba2(BN2)Cl (cubic): density 4.44 g/cm³ (173 K, calculated from X-ray cell)."], "structure": {"cell": {"a": 14.743}, "sites": [["Ba", "8b", 0.875, 0.875, 0.875], ["Ba", "16e", 0.0312, 0.0312, 0.0312], ["Ba", "24f", 0.4089, 0, 0.25], ["B", "24h", 0.125, 0.4144, 0.8356], ["N", "48i", 0.0423, 0.4399, 0.8631], ["Cl", "24h", 0.125, 0.2337, 0.0163]], "relaxed_in": "r²SCAN", "starting_structure": "a calculated one from the Materials Project"}, "ground_state": {"method": "r²SCAN", "program": "dft", "energy_above_hull_meV_per_atom": 10, "magnetic_order": "none"}, "notes_on_the_results": {"notes": ["The remaining notes are on the crystal's structure and ground state.", "The crystal lies 10 meV per atom above another structure of this formula, one from OQMD in space group R-3m."]}, "run_times": {"this_property": ["r²SCAN relaxation in a fixed cell for the elastic constants, 3 runs (72 atoms, 3×3×3 k-mesh): from 31 s (2 steps) to 1.8 min (5 steps) on 16 vCPUs (AMD EPYC), summing to 3.9 min."]}}